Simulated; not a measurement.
{"formula": "ScThI6", "space_group": "P-31m", "property": "band gap", "method": {"name": "HSE06, without phonons or spin–orbit coupling, but for the values that name the coupling", "program": "dft", "known_error": "We have no test on such magnets, and in our tests on 44 magnetic insulators of 3d metals HSE06 missed the measured gap by 0.7 eV on average."}, "notes": ["Whether the gap is direct is judged in the zone of the magnetic cell, which is twice as large as the crystal's primitive cell and folds its bands.", "That is with the moments along c, and is only an estimate, since a magnet's band edges may be other states in the two methods.", "The remaining notes are on the crystal's structure and ground state.", "r²SCAN+rVV10 can choose the wrong magnetic order, or give one to a crystal that really has none."], "values": {"band_gap_eV": 1.44, "gap_type": "indirect", "least_direct_gap_eV": 1.5, "band_gap_with_spin_orbit_eV": 1.43, "sizes_of_the_largest_moments_within_atomic_spheres_μB": {"Sc": 0.48}}, "structure": {"cell": {"a": 7.385, "c": 7.143}, "sites": [["Sc", "1a", 0, 0, 0], ["Th", "1b", 0, 0, 0.5], ["I", "6k", 0.3296, 0, 0.2346]], "relaxed_in": "r²SCAN+rVV10", "starting_structure": "a calculated one from the Alexandria database"}, "ground_state": {"method": "r²SCAN+rVV10", "program": "dft", "energy_above_hull_meV_per_atom": 10, "band_gap_eV": 0.99, "band_gap_with_spin_orbit_eV": 0.97, "magnetic_order": "antiferromagnetic"}, "notes_on_the_results": {"notes": ["The gap with spin–orbit coupling is HSE06's, less the 0.01 eV that the coupling takes from the gap in r²SCAN+rVV10 on this structure.", "The remaining notes are on the crystal's structure and ground state.", "The crystal's relaxation began in space group C2/m with 8 atoms in the primitive cell, and ended within 0.03 Å of the higher symmetry of space group P-31m."]}, "run_times": {"this_property": ["HSE06 single point with band energies (16 atoms, 12 k-points, bands at 6 k-points, spin-polarised): 2.5 min on 32 vCPUs (Intel Xeon)."]}}